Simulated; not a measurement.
{"formula": "C15H13KN2OS2", "space_group": "P-1", "property": "Bader charges", "method": {"name": "r²SCAN+rVV10, with Bader's analysis of the density", "program": "our DFT code", "known_error": "In our tests on over 100 crystals, our DFT code's and VASP's mean charges of an element differed by 0.01 e in the median, and by about 0.3 e at most, in perchlorates, where our DFT code's match a calculation with all the electrons."}, "notes": ["Sites are numbered by element in the order of the structure's list, and are given only where an element's atoms differ by 0.05 e or more.", "A Bader charge is not an oxidation state: in a salt it's usually smaller, and in an alloy it also counts how the atoms share the space.", "Our own script averages the atoms' charges, and gives any maximum of the density on a bond between two like atoms of a non-metal or metalloid to those atoms.", "The remaining notes are on the crystal's structure and ground state.", "The gap in r²SCAN+rVV10 is typically 20 to 30% too narrow, by our tests."], "structure": {"cell": {"a": 6.578, "b": 10.403, "c": 12.139, "alpha": 65, "beta": 91.43, "gamma": 79.62}, "sites": [["K", "2i", 0.1929, 0.4422, 0.1518], ["C", "2i", 0.241, 0.2652, 0.4923], ["C", "2i", 0.2482, 0.2439, 0.6159], ["C", "2i", 0.2585, 0.103, 0.7125], ["C", "2i", 0.2399, 0.1421, 0.466], ["C", "2i", 0.252, 0.3648, 0.6395], ["C", "2i", 0.2308, 0.0486, 0.326], ["C", "2i", 0.2568, 0.0032, 0.565], ["C", "2i", 0.2665, 0.9864, 0.688], ["C", "2i", 0.2491, 0.5057, 0.4253], ["C", "2i", 0.2542, 0.4964, 0.5439], ["C", "2i", 0.2497, 0.9069, 0.4174], ["C", "2i", 0.263, 0.8842, 0.5376], ["C", "2i", 0.2328, 0.862, 0.1224], ["C", "2i", 0.3221, 0.8151, 0.0288], ["C", "2i", 0.3751, 0.3857, 0.9147], ["O", "2i", 0.4217, 0.6628, 0.0895], ["N", "2i", 0.2267, 0.1629, 0.3483], ["N", "2i", 0.2409, 0.3956, 0.399], ["H", "2i", 0.1171, 0.8001, 0.1677], ["H", "2i", 0.1577, 0.9768, 0.077], ["H", "2i", 0.2645, 0.0918, 0.8057], ["H", "2i", 0.2203, 0.0697, 0.2301], ["H", "2i", 0.253, 0.3524, 0.7328], ["H", "2i", 0.1999, 0.8226, 0.9622], ["H", "2i", 0.2528, 0.6081, 0.348], ["H", "2i", 0.2811, 0.878, 0.7609], ["H", "2i", 0.2597, 0.5905, 0.5601], ["H", "2i", 0.2524, 0.8185, 0.3921], ["H", "2i", 0.2792, 0.7767, 0.6124], ["H", "2i", 0.3562, 0.8485, 0.1908], ["H", "2i", 0.4365, 0.8766, 0.9816], ["S", "2i", 0.2139, 0.2705, 0.9782], ["S", "2i", 0.3009, 0.5686, 0.8485]], "relaxed_in": "r²SCAN+rVV10", "starting_structure": "a measured one from the Crystallography Open Database"}, "values": {"mean_charges_e": {"K": 0.85, "C": 0.16, "O": -1.14, "N": -1.29, "H": 0.05, "S": -0.14}, "charges_of_unlike_sites_e": {"C1": 0.54, "C2": -0.03, "C3": -0.04, "C4": 0.54, "C5": -0.05, "C6": 0.59, "C7": 0.0, "C8": -0.03, "C9": 0.6, "C10": -0.02, "C11": -0.03, "C12": -0.04, "C13": -0.02, "C14": 0.42, "C15": 0.01, "H1": 0.02, "H2": 0.03, "H3": 0.06, "H4": 0.07, "H5": 0.09, "H6": 0.04, "H7": 0.05, "H8": 0.07, "H9": 0.07, "H10": 0.05, "H11": 0.09, "H12": 0.01, "H13": 0.08}, "mean_basin_volumes_Å3": {"K": 20.8, "C": 9.7, "O": 13.5, "N": 16.3, "H": 6.8, "S": 33.1}}, "ground_state": {"method": "r²SCAN+rVV10", "program": "our DFT code", "energy_above_hull_meV_per_atom": 190, "magnetic_order": "none"}, "run_times": {"this_property": ["Our DFT code, r²SCAN+rVV10 single point with Bader charges (68 atoms, 72 k-points): 63 s on 16 vCPUs (AMD EPYC)."]}}